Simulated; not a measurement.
{"formula": "BaMg2S3", "space_group": "Immm", "property": "quasiparticle band gap", "method": {"name": "G₀W₀ from r²SCAN, without phonons or spin–orbit coupling, but for the values that name the coupling", "program": "dft", "known_error": "In our tests on 44 semiconductors without heavy atoms, none an oxide, G₀W₀ from r²SCAN missed the measured band gap by 0.15 eV on average, and was more often too wide."}, "notes": ["For the gap with spin–orbit coupling, each band edge is moved as the coupling moves it in r²SCAN.", "Excitons absorb light below this gap: by some tens of meV in a covalent semiconductor, by up to several tenths of an eV in an oxide, and by 1 to 4 eV where molecular ions or separate groups, such as NO₂⁻ or VO₄³⁻, hold them.", "The DFT code gives the quasiparticle levels, and our own scripts extrapolate them in plane waves and k-points and interpolate them onto a denser mesh of k-points.", "Coordinates of k are in the reciprocal axes of the conventional cell."], "structure": {"cell": {"a": 4.102, "b": 5.214, "c": 12.988}, "sites": [["Ba", "2a", 0, 0, 0], ["Mg", "4i", 0, 0, 0.3098], ["S", "2c", 0.5, 0.5, 0], ["S", "4j", 0.5, 0, 0.1996]], "relaxed_in": "r²SCAN", "starting_structure": "a calculated one from the Alexandria database"}, "values": {"band_gap_eV": 3.79, "gap_type": "indirect", "valence_top_at": "Γ", "conduction_bottom_at": "zone-boundary point k = (0, 0, 1)", "least_direct_gap_eV": 4.13, "least_direct_gap_at": "zone-boundary point k = (0, 0, 1)", "numerical_error_eV": 0.08, "quasiparticle_weight_at_valence_top": 0.78, "quasiparticle_weight_at_conduction_bottom": 0.83, "gap_between_the_same_states_in_r²SCAN_eV": 2.4, "gap_between_the_same_states_with_bare_exchange_eV": 9.0, "band_gap_with_spin_orbit_eV": 3.79, "least_direct_gap_with_spin_orbit_eV": 4.13}, "ground_state": {"method": "r²SCAN", "program": "dft", "energy_above_hull_meV_per_atom": 23, "band_gap_eV": 2.4, "magnetic_order": "none"}, "notes_on_the_results": {"notes": ["On 48 k-points, with the screening and the empty bands cut off at 100 eV, G₀W₀'s gap is an unconverged 3.44 eV. Extrapolating the mesh, from 32 and 48 points, changes that by +0.07 eV. Extrapolating the basis, by runs with harder PAW files and cutoffs of up to 260 eV on a coarser mesh, and by a remainder that is fitted to higher cutoffs in small cells, changes it by +0.28 eV. The numerical error is about ±0.08 eV, mostly from the basis.", "Spin–orbit coupling changes r²SCAN's gap by under 0.02 eV."]}, "run_times": {"this_property": ["G₀W₀@r²SCAN quasiparticle energies with their ground state, 6 runs (6 atoms): from 7 s (2×2×2 k-mesh, 339 bands, 100 eV screening cutoff) to 43 s (2×2×2 k-mesh, 1,346 bands, 260 eV screening cutoff) on 4 vCPUs, summing to 1.9 min.", "r²SCAN single point with band energies (6 atoms, 72 k-points, bands at 11 k-points): 6 s on 4 vCPUs (AMD EPYC).", "r²SCAN+SOC single point with band energies (6 atoms, 72 k-points, with a search for the band edges over many further k-points): 7 s on 16 vCPUs (AMD EPYC).", "Together these used 9.7 vCPU-minutes."]}}